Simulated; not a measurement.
{"formula": "C5H9N2NaO6", "space_group": "P-1", "property": "spin–orbit splittings at the band edges", "method": {"name": "r²SCAN with spin–orbit coupling", "program": "dft", "known_error": "In our tests on 11 semiconductors with no atom heavier than tellurium, r²SCAN's split-off energies were typically 5% under the measured ones (in Carrier and Wei, arXiv:cond-mat/0403409), while its gaps are usually too narrow, and its spin splittings have had only one test against measurement (Sakano et al., arXiv:1205.3005)."}, "notes": ["The bands, and so the gap, were made self-consistent with spin–orbit coupling, with no atom moved.", "The crystal has an inversion, which with time reversal keeps every level twofold, so no band's spins are split.", "Coordinates of k are in the reciprocal axes of the conventional cell.", "The remaining notes are on the crystal's structure and ground state.", "The gap in r²SCAN+rVV10 is typically 20 to 30% too narrow, by our tests."], "structure": {"cell": {"a": 6.319, "b": 6.742, "c": 10.869, "alpha": 74.98, "beta": 77.78, "gamma": 77.07}, "sites": [["Na", "2i", 0.2432, 0.0985, 0.4498], ["C", "2i", 0.2557, 0.35, 0.9231], ["C", "2i", 0.3006, 0.7751, 0.0858], ["C", "2i", 0.3329, 0.2779, 0.038], ["C", "2i", 0.404, 0.3618, 0.803], ["C", "2i", 0.4385, 0.7835, 0.9669], ["O", "2i", 0.0325, 0.9239, 0.3659], ["O", "2i", 0.0913, 0.4006, 0.3214], ["O", "2i", 0.1402, 0.8794, 0.863], ["O", "2i", 0.3373, 0.4336, 0.6953], ["O", "2i", 0.4747, 0.7681, 0.5003], ["O", "2i", 0.4645, 0.8866, 0.747], ["N", "2i", 0.3444, 0.854, 0.8526], ["N", "2i", 0.374, 0.7069, 0.197], ["H", "2i", 0.0373, -0.0054, 0.7076], ["H", "2i", 0.0621, 0.5313, 0.6822], ["H", "2i", 0.0818, 0.4039, 0.9198], ["H", "2i", 0.1248, 0.8295, 0.089], ["H", "2i", 0.1539, 0.828, 0.3286], ["H", "2i", 0.1758, 0.5123, 0.2988], ["H", "2i", 0.2251, 0.2723, 0.1305], ["H", "2i", 0.4272, 0.6588, 0.5724], ["H", "2i", 0.466, 0.3017, 0.5717]], "relaxed_in": "r²SCAN+rVV10", "starting_structure": "a measured one from the Crystallography Open Database"}, "values": {"r²SCAN_gap_without_the_coupling_eV": 2.23, "r²SCAN_gap_with_the_coupling_eV": 2.23, "valence_top_at": "near k = (0.38, 0, 0)", "conduction_bottom_at": "zone-boundary point k = (0, 0, 0.5)", "valence_spin_splitting_meV": 0, "valence_spin_splitting_coefficient_α_eV_Å": 0, "conduction_spin_splitting_meV": 0, "conduction_spin_splitting_coefficient_α_eV_Å": 0}, "ground_state": {"method": "r²SCAN+rVV10", "program": "dft", "energy_above_hull_meV_per_atom": 273, "magnetic_order": "none"}, "notes_on_the_results": {"notes": ["Without the coupling, neither edge is a threefold level that lies clear of the other bands, so no split-off energy is given.", "The remaining notes are on the crystal's structure and ground state.", "Its volume ends 6% smaller than in the measured structure from which it began. The calculation leaves out thermal and zero-point expansion."]}, "run_times": {"this_property": ["r²SCAN single point, 2 runs (46 atoms): 9 s (24 k-points) and 17 s (108 k-points) on 16 vCPUs (AMD EPYC).", "r²SCAN single point with band energies, 2 runs (46 atoms, 24 k-points): 11 s (bands at 45 k-points) and 16 s (bands at 108 k-points) on 16 vCPUs (AMD EPYC).", "r²SCAN+SOC single point with band energies (46 atoms, 24 k-points, with a search for the band edges over many further k-points): 27 s on 16 vCPUs (AMD EPYC).", "Together these used 21 vCPU-minutes."]}}